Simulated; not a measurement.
{"formula": "Sr2CuInO3S", "space_group": "P4/nmm", "property": "surface energy and band edges", "of": {"face": "(1 0 0)", "termination": "Sr2CuInO3S, with Sr2CuInO3S at 2.04 Å beneath it as cut"}, "method": {"name": "r²SCAN on a slab, with HSE06 for the band edges that are marked so", "program": "dft", "known_error": "In our tests on ten faces, ionisation energies were on average 0.4 eV off in HSE06 and 0.8 in r²SCAN, and up to 1.1 and 1.7 too low (MgO), and seven faces' affinities 0.3 and 0.4 eV off on average, and up to 0.9 and 1.2; the surface energy is untested."}, "notes": ["The band edges are the crystal's own, and leave out the face's states in the gap.", "The cut breaks 12.6 Sr–O (2.56 to 2.95 Å), 6.3 Sr–S (3.23 Å), 3.2 Cu–S (2.43 Å) and 3.2 In–O (2.08 Å) bonds per nm², besides 3.2 Cu–Cu (2.89 Å) contacts, for the two new faces together.", "The slab is bare and stoichiometric. A learned potential (PET-OMat) chose its cut and starting positions, from which r²SCAN relaxed it, with its middle held. A reconstruction may have been missed.", "The remaining notes are on the crystal's structure and ground state.", "r²SCAN puts Cu's and Ag's filled d levels too high, so such a compound's gap is typically 0.8 to 1.5 eV too narrow, and can close."], "structure": {"origin_choice": 2, "cell": {"a": 4.09, "c": 15.518}, "sites": [["Sr", "2c", 0.25, 0.25, 0.1767], ["Sr", "2c", 0.25, 0.25, 0.4132], ["Cu", "2a", 0.75, 0.25, 0], ["In", "2c", 0.25, 0.25, 0.6998], ["O", "2c", 0.25, 0.25, 0.5651], ["O", "4f", 0.75, 0.25, 0.276], ["S", "2c", 0.25, 0.25, 0.9158]], "relaxed_in": "r²SCAN", "starting_structure": "a calculated one from the Materials Cloud three-dimensional crystals database, as copied in the data set Massive Atomic Diversity", "slab": {"atoms": 80, "thickness_A": 20.5, "surface_cell": {"a": 4.09, "b": 15.52, "gamma": 90.0}}}, "values": {"surface_energy_J_per_m2": 0.79, "ionisation_energy_eV": 3.38, "electron_affinity_eV": 2.19, "ionisation_energy_hse06_eV": 3.91, "electron_affinity_hse06_eV": 1.9, "gap_at_face_eV": 0.44, "empty_surface_states_below_conduction_bottom_eV": 0.76, "tensile_surface_stress_averaged_over_directions_N_per_m": 0.6, "outer_atoms_move_out_from_slab_middle_A": {"Sr": {"least": -0.36, "greatest": -0.1}, "Cu": -0.58, "In": 0.04, "O": {"least": -0.52, "greatest": 0.13}, "S": -0.01}}, "ground_state": {"method": "r²SCAN", "program": "dft", "energy_above_hull_meV_per_atom": 68, "magnetic_order": "none"}, "run_times": {"this_property": ["The learned potential PET-OMat, first guess at the structure, which DFT may not use (16 atoms): 12 s on 4 vCPUs (AMD EPYC).", "The learned potential PET-OMat, screening and relaxations of candidate slabs, 3 runs (at most 128 atoms): from 54 s (1 face) to 8.4 min (14 faces) on 16 vCPUs (Intel Xeon), summing to 11 min.", "r²SCAN relaxation in a fixed cell, 7 runs (cell with vacuum): from 30 s (48 atoms, 4 k-points, 7 steps) to 2.5 min (80 atoms, 12 k-points, 6 steps) on 16 vCPUs (AMD EPYC), summing to 9.7 min.", "r²SCAN single point, 9 runs: from 27 s (48 atoms, 8 k-points, cell with vacuum) to 3.8 min (80 atoms, 56 k-points, cell with vacuum) on 16 vCPUs (AMD EPYC), summing to 10 min.", "r²SCAN single point, 3 runs: from 14 s (16 atoms, 126 k-points) to 32 s (48 atoms, 4 k-points, cell with vacuum) on 4 vCPUs (AMD EPYC), summing to 60 s.", "r²SCAN single point with band energies, 3 runs (80 atoms, bands at 21 k-points, cell with vacuum): from 2.3 min (14 k-points) to 5.0 min (56 k-points) on 16 vCPUs (AMD EPYC), summing to 9.9 min.", "r²SCAN single point with band energies, 2 runs (16 atoms, bands at 1 k-point): 6 s (36 k-points) and 9 s (98 k-points) on 4 vCPUs (AMD EPYC).", "HSE06 single point (16 atoms, 98 k-points): 20 s on 16 vCPUs (AMD EPYC).", "HSE06 single point, unfinished (48 atoms, 10 k-points, cell with vacuum): 5.0 h on 16 vCPUs (AMD EPYC).", "HSE06 single point, 2 runs (48 atoms, cell with vacuum): 16 min (4 k-points) and 33 min (8 k-points) on 16 vCPUs (AMD EPYC).", "Together these used 104 vCPU-hours.", "These runs were for 3 cuts of its faces together."]}}